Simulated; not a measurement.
{"fragment": "C", "formula": "C", "covered_by": "N*, 19 in the cell, or 13.9 a nm²", "face": "γ-TiAl(110)", "about": "Part of a network of reactions for the thermal atomic layer deposition of TiAl on itself. The slab was cut from the crystal at rev-vdW-DF2's lattice (a = 2.808, c = 4.064 Å), and is 8.4 Å thick, with its lowest 57% of atoms held and Al outermost. Its indices are those of the usual four-atom cell, whose a is √2 times that one. In rev-vdW-DF2 it had the lowest surface energy, by only 1 to 3%, of 8 endings of 5 low-index faces that aren't polar, each in its smallest cell, at chemical potentials midway between those of the film's equilibria with its two neighbouring solids. In rev-vdW-DF2's tests of this slab with Cl, CO and an adatom, a finer k-mesh than the energies' moved an energy of adsorption by up to 0.02 eV (1.3%), a wider cell (where the site was the same) by 0.02 eV (1.4%), and more held layers by 0.09 eV (6.0%), where the percentages are of those energies' mean size. The film is taken to be this form of the crystal, though it may grow in another, or be amorphous. The clean slab has no moment in rev-vdW-DF2, but r²SCAN+rVV10 has a magnetic state that is 5 meV an atom lower, which isn't used.", "method": "Plane-wave PAW DFT in our DFT code. rev-vdW-DF2 made the structures and vibrations, from starts that learned potentials proposed, and r²SCAN+rVV10, optB88-vdW and RPBE are single points on those structures. optB88-vdW is close kin to rev-vdW-DF2, so their agreement shows little. RPBE has no dispersion, so it binds large fragments too weakly, to the slab and to each other. A star marks what is adsorbed. Energies are electronic, with no zero-point energy unless they say so. PET-MAD ran with D3 dispersion. The slab is Al48Ti36, with its lowest 48 atoms held, in a cell of 1.37 nm² by 22.5 Å, with a dipole correction. Its k-mesh is 2×2 shifted for structures and 3×3 for energies, which are extrapolated from a Gaussian smearing of 0.2 eV. Each energy had a search for lower electronic states. rev-vdW-DF2's also tested for a magnet, and the other methods have spin only where it found one. In a bond or a structure the slab's atoms are marked (s) and the layer's (l), and z is from the slab's highest atom under the layer alone. Atoms count as bonded within 1.22 times the sum of their covalent radii plus 0.1 Å, and hollows of different stacking aren't told apart. Wavenumbers are with the slab held still, so by the reduced mass the stretch of a bond to one of its atoms is too low, by up to about half where that atom is much the lighter. The layer is held still too, so the stretch of a heavy atom's bond to one of its light atoms can be several times too low. The layer's copies are spectators, and whatever the equation names is added to them. Every structure has that same count, which stay whole on the slab but are arranged anew, and its energy is taken against the layer alone, as its own search arranged it, which needn't be the lowest way. What is added can squeeze the spectators into the rest of a small cell, which can cost more than on a wide face at this coverage. Only a metal atom that is added, bare or in a complex, may bond to spectators, and not if one of its ligands is their like. Any other bond to one counts as another species, and so as another step. Whether such a layer would form, or last at a process's temperature, isn't tested here.", "the_layer_alone_in_rev-vdW-DF2": {"copies_by_their_bonds": {"N to 2 Al and 2 Ti": 7, "N to 2 Al and 1 Ti": 6, "N to 2 Al and 4 Ti": 3, "N to 3 Al and 2 Ti": 2, "N to 3 Al and 3 Ti": 1}, "copies_under_a_slab_atom": 13, "it_rebuilds_the_face": "It moves atoms of the slab by up to about 1.5 Å."}, "known_errors": ["Against 9 binding energies of H, O and small molecules on Ru, Rh and Ir, derived from measurements, the mean absolute error was 0.33 eV (29% of the mean size) in rev-vdW-DF2, 0.49 (43%) in r²SCAN+rVV10, 0.33 (29%) in optB88-vdW and 0.29 (25%) in RPBE. In rev-vdW-DF2, all of them were too strong. RPBE's error is mostly that of NH₃ and two alkanes, which it binds too weakly or not at all. In rev-vdW-DF2, 7 differences between them of over 0.2 eV (0.61 on average) were 25% off, and 100% had the right sign. So rev-vdW-DF2 missed our pass mark (0.2 eV and 25%, with differences under 50% off and 85% right in sign). Trends between faces are barely tested. No measured case had a halogen, a precursor or a large ligand, or was on Mo or a compound.", "That check is of clean faces. Among spectators only two values were checked, water's binding among O on Ru and CO's barrier to burning among O on Rh (with 0.44 of a layer, against the measured 0.5), and the mean absolute error was 0.18 eV (20% of the mean size) in rev-vdW-DF2, 0.33 (37%) in r²SCAN+rVV10, 0.18 (21%) in optB88-vdW and 0.27 (30%) in RPBE. These are too few for a pass.", "A lower arrangement may exist. A fragment that is no step's reactant has seldom had such a start.", "Of 161 random states and tops on covered faces, a search twice as long from another seed found one lower by over 0.1 eV for 29 (18%), by 1.12 eV at most, and only a higher one for 25. It found one for 1 of the 2 that had none.", "In 14 random cases with no spin in the narrower cells, VASP's r²SCAN+rVV10 gave the saddles' heights over their two ends within 0.008 eV of this program's on average (1.0% of their mean size), and 0.04 eV at worst."], "search": "The learned potential PET-MAD relaxed 124 starts, and then 64 changes to the lowest. Some were set aside, as two spectators came within bonding distance (27 starts); it bonded to a spectator (18 starts); one of the slab's atoms left its site (17 starts). Another learned potential relaxed the lowest again. DFT relaxed 4 of the proposed structures.", "reaction": "CH4(g) → C* + 2 H2(g)", "its_energy_eV": {"covered": {"rev-vdW-DF2": 0.79, "r²SCAN+rVV10": 0.99, "optB88-vdW": 0.46, "RPBE": 0.7, "range": "0.53 eV, 72% of their mean size (0.53 eV without RPBE)", "signs": "agree"}, "clean": {"rev-vdW-DF2": 1.24, "r²SCAN+rVV10": 1.34, "optB88-vdW": 1.18, "RPBE": 1.64}}, "rise_from_the_clean_face_eV": {"rev-vdW-DF2": -0.45, "r²SCAN+rVV10": -0.35, "optB88-vdW": -0.72, "RPBE": -0.94, "range": "0.59 eV, 96% of their mean size (0.37 eV without RPBE)", "signs": "agree"}, "in_rev-vdW-DF2": {"bonded": "C to 2 Al and 4 Ti", "bonded_on_the_clean_face": "C to 2 Al and 2 Ti", "bonds_to_the_slab_Å": {"C1–Ti(s)": [2.06, 2.07, 2.2, 2.3], "C1–Al(s)": [2.11, 2.12]}, "bader_charge_e": "not given, as its basins were doubtful", "work_function_eV": {"the_layer_alone": 4.09, "with_it": 4.0}, "wavenumbers_cm-1": "425 477 680", "to_the_nearest_spectators_Å": ["C1–N(l) 2.87", "C1–N(l) 2.99", "C1–N(l) 3.28"], "structure_Å": "C1 0.00 0.00 -1.90; Al(s) -0.35 0.24 -3.97; Ti(s) -1.22 1.42 -1.02; Ti(s) 1.49 1.71 -2.28; Ti(s) 1.42 -1.33 -2.58; Ti(s) -1.77 -1.23 -2.32; Al(s) 0.42 -0.39 0.13; N(l) -0.34 1.24 0.66; N(l) -0.39 2.96 -1.98; N(l) -2.95 -0.93 -0.83"}, "notes_on_the_results": {"doubts": ["C*, with the layer, moves an atom of the slab by about 2.02 Å, so it doesn't simply lie on the face as that was cut."]}, "run_times": ["a search for a fragment's layers with the learned potential PET-MAD (108 atoms): 4,782 s on 16 vCPUs (AMD EPYC).", "anneals by molecular dynamics, and relaxations with a learned potential, and not DFT (103 atoms): 100 s on one shared H100.", "relaxations with a learned potential, and not DFT, 2 runs (103 to 104 atoms): 1 to 2 s each on one shared H100.", "rev-vdW-DF2 relaxation of a slab in our DFT code, 9 runs (103 to 104 atoms): 87 to 140 s each on 16 vCPUs (AMD EPYC, Intel Xeon).", "rev-vdW-DF2 single point on a slab in our DFT code, with a search for lower electronic states, 3 runs (103 to 104 atoms): 31 to 628 s each on 16 vCPUs (AMD EPYC, Intel Xeon).", "a search for a fragment's poses with the learned potential PET-MAD (85 atoms): 102 s on 16 vCPUs (AMD EPYC).", "a search for a fragment's poses among spectators with the learned potential PET-MAD (104 atoms): 1,083 s on 16 vCPUs (AMD EPYC).", "r²SCAN+rVV10 single point on a slab in our DFT code, with a search for lower electronic states, 2 runs (103 to 104 atoms): 176 to 180 s each on 16 vCPUs (AMD EPYC).", "optB88-vdW single point on a slab in our DFT code, with a search for lower electronic states, 2 runs (103 to 104 atoms): 84 to 126 s each on 16 vCPUs (AMD EPYC, Intel Xeon).", "RPBE single point on a slab in our DFT code, with a search for lower electronic states, 2 runs (103 to 104 atoms): 61 to 84 s each on 16 vCPUs (AMD EPYC, Intel Xeon).", "rev-vdW-DF2 force constants of an adsorbate by finite differences in our DFT code (104 atoms): 152 s on 16 vCPUs (Intel Xeon)."]}